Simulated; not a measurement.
{"material": "Pd on AlP(110)", "family": "semiconductors under one contact", "design": {"semiconductor": "AlP", "face": "(110)", "contact": "Pd"}, "name": "Pd on AlP(110)", "semiconductor": "AlP", "semiconductor_face": "(110)", "contact": "Pd", "contact_structure": "fcc", "contact_space_group": "Fm-3m", "spin": "none, so any magnetic order is left out", "terminating_element": null, "segregated_element": null, "method": "Periodic cells of alternating semiconductor and contact, each with two interfaces and its own orientation of the contact, which takes the strain. The learned potential PET-MAD chose each cell's endings and arrangement. Our DFT code then relaxed all but the semiconductor's middle in r²SCAN (PAW, 480 eV). A barrier joins r²SCAN's Fermi level to the bulk's HSE06 band edges through the electrostatic potential in that middle, with spin–orbit coupling in the valence edge. It and the interface energy are means of the cell's two interfaces. The interface energy is against the bulk semiconductor and the strained contact, whose strain energy is the learned potential's, at the chemical potentials given, which are in the middle of any range that is left free, and against the pure element for any added atoms. That with no reservoir has each cell at the potentials that favour it least, of those that the two crystals allow. A relaxation has settled once its forces are under 0.12 eV/Å and the next step promises under 0.03 eV, or once they are under 0.35 eV/Å and two steps have gained under 0.03 eV.", "check_against_measurements": {"summary": "The calculated electron barriers were compared with 84 published values, for cleanly laid metals and a few silicides on 16 semiconductors, and their difference between two semiconductors under one contact was 0.42 eV off (root mean square), or 0.38 eV without two partly finished cases. Diamond, SiC, GaN and ZnO were then set aside, as their barriers had been 0.6 to 1.2 eV off in separate checks of changing the contact, and on the other eleven it was 0.30 eV off, against 0.58 eV for predicting none, with barriers that were 0.16 eV too low on average, and nearly 0.4 eV on ZnS, ZnTe and CdTe. The difference between two contacts on one III–V crystal was worse than predicting none, and so was that between two nitrides or other such compounds on Si or Ge. On Ge, counting a later comparison, six of the seven contacts that were calculated under 0.35 eV measure 0.49 to 0.60. The ordered alloys, InAs, GaSb, AlSb, AlP, BP, BAs, BeTe, CdSe, the polar faces of CdS, compound contacts on any of these but Si and Ge, hole barriers, interface energies and the effect of changing the face are unchecked.", "properties": {"electron barrier": {"bar": "missed, with an error in a change of 0.42 eV, against a bar of 0.40 and 1.50 for predicting no change, once two partly finished cases are counted", "least_change_taken_as_resolved": "0.45 eV"}}, "failed": {"a barrier's change between two contacts on one III–V crystal": "an error in a change of 0.22 eV, against a bar of 0.40 and 0.17 for predicting no change", "a barrier's change between two nitrides or other such compounds on Si or Ge": "an error in a change of 0.36 eV, against a bar of 0.40 and 0.26 for predicting no change"}}, "notes": ["every interface is clean and at 0 K; the search lets the outer 3 to 4 Å of each crystal mix, which for a reactive metal can take up most or all of the contact, as that may be only 11 Å thick", "the search is short and can miss the lowest arrangement, and the barriers have no image lowering or band bending", "the k-mesh is shifted to leave out the zone's centre, so states at a band's very edge aren't sampled; a negative barrier means that the Fermi level lies in the band, and its size is rough", "VASP supplied the band edges' small steps from the k-mesh to the true extrema, and the spin–orbit shift"], "caution": "Some of these results are doubtful; see the notes after them.", "electron_barrier_eV": 0.88, "hole_barrier_eV": 1.38, "hse06_band_gap_eV": 2.26, "interface_energy_J_per_m2": -1.65, "interface_energy_with_no_reservoir_J_per_m2": -1.57, "values_are": "means over the cells", "cells_without_a_result": 0, "barrier_standard_error_eV": 0.1, "barrier_standard_error_is": "from the difference between a cell's two interfaces", "chemical_potentials_against_the_elements_eV": {"Al": -0.75, "P": -0.75, "Pd": 0.0}, "cells": [{"contact_face": "(100)", "contact_strains_percent": [5.0, -1.0], "area_angstrom2": 63.5, "formula": "Al40P41Pd57", "electron_barrier_eV": 0.84, "hole_barrier_eV": 1.42, "interface_energy_J_per_m2": -1.7, "rough_electron_barriers_at_the_semiconductors_upper_and_lower_faces_from_the_field_in_its_middle_eV": [0.96, 0.72], "depth_of_the_deepest_atom_whose_bonding_differs_from_the_bulks_angstrom": 4.1, "k_mesh": [6, 2, 1], "largest_force_eV_per_angstrom": 0.065, "relaxation_settled": true, "thickest_mixed_layer_angstrom": 6.0, "contact_atoms": 57, "contact_atoms_over_3.6_angstrom_from_the_semiconductors": 6, "structure_from_the_learned_potential": {"lattice_angstrom": [[0.0, 5.472, 0.0], [-11.608, 0.0, 0.0], [-2.021, -1.501, 37.842]], "species": ["P", "P", "P", "Al", "Al", "Pd", "Pd", "Pd", "Pd", "Pd", "Pd", "Pd", "Pd", "P", "Al", "Al", "Al", "Pd", "Pd", "Pd", "Pd", "Pd", "P", "Pd", "Pd", "Al", "Al", "Al", "P", "P", "P", "Al", "P", "Al", "P", "Al", "P", "Al", "P", "Al", "P", "Al", "P", "Al", "P", "Al", "P", "Al", "P", "Al", "P", "Al", "P", "Al", "P", "Al", "P", "Al", "P", "Al", "P", "Al", "P", "Al", "P", "Al", "P", "Al", "P", "Al", "P", "Al", "P", "P", "P", "Al", "P", "Al", "Al", "Al", "Al", "P", "P", "P", "Al", "P", "P", "Al", "Al", "Al", "P", "Pd", "Pd", "Pd", "Pd", "Pd", "Pd", "Pd", "Pd", "Pd", "Pd", "P", "Al", "Al", "P", "Pd", "Pd", "Pd", "Pd", "Pd", "Pd", "Pd", "Pd", "P", "Pd", "Pd", "Pd", "Pd", "Pd", "Pd", "Pd", "Pd", "Pd", "Pd", "Pd", "Pd", "Pd", "Pd", "Pd", "Pd", "Pd", "Pd", "Pd", "Pd", "Pd", "Pd", "Pd", "Pd"], "cartesian_positions_angstrom": [[-2.316, 2.187, -14.654], [-8.226, 2.272, -13.942], [-11.012, 4.965, -13.83], [-5.529, 5.05, -13.613], [-3.128, 3.98, -12.937], [-1.458, 5.772, -12.828], [-0.823, 2.968, -12.752], [-7.206, 3.591, -12.299], [-7.221, 0.846, -12.288], [-10.144, 1.089, -12.278], [-4.252, 1.475, -12.275], [-9.882, 3.786, -12.141], [-4.888, 4.318, -11.175], [-5.98, 2.267, -10.829], [-1.938, 1.67, -10.866], [-8.542, 5.077, -10.464], [-11.53, 5.158, -10.719], [-2.22, 4.128, -10.578], [-8.459, 2.258, -10.052], [-11.41, 2.715, -9.909], [-3.953, 2.093, -9.404], [-6.363, 0.546, -9.361], [-3.876, 5.238, -9.238], [-10.205, 0.437, -8.768], [-1.529, 0.55, -8.677], [-1.889, 2.847, -7.86], [-9.626, 2.811, -7.888], [-5.989, 2.554, -7.745], [-7.643, 4.247, -7.976], [-11.573, 4.206, -7.748], [-3.99, 3.944, -7.483], [0.03, 0.056, -5.768], [-1.913, 1.39, -5.88], [-7.765, -0.046, -5.846], [-9.633, 1.428, -5.885], [-3.869, 0.058, -5.716], [-5.851, 1.325, -5.753], [-9.673, 2.736, -3.869], [0.0, 4.104, -3.869], [-5.804, 2.736, -3.869], [-7.738, 4.104, -3.869], [-1.935, 2.736, -3.869], [-3.869, 4.104, -3.869], [-7.738, 0.0, -1.935], [-9.673, 1.368, -1.935], [-3.869, 0.0, -1.935], [-5.804, 1.368, -1.935], [0.0, 0.0, -1.935], [-1.935, 1.368, -1.935], [-5.804, 2.736, 0.0], [-7.738, 4.104, 0.0], [-1.935, 2.736, 0.0], [-3.869, 4.104, 0.0], [-9.673, 2.736, 0.0], [-11.608, 4.104, 0.0], [-3.869, 0.0, 1.935], [-5.804, 1.368, 1.935], [0.0, 0.0, 1.935], [-1.935, 1.368, 1.935], [-7.738, 0.0, 1.935], [-9.673, 1.368, 1.935], [-1.935, 2.736, 3.869], [-3.869, 4.104, 3.869], [-9.673, 2.736, 3.869], [-11.608, 4.104, 3.869], [-5.804, 2.736, 3.869], [-7.738, 4.104, 3.869], [-0.003, -0.024, 5.854], [-1.918, 1.374, 5.826], [-7.76, 0.014, 5.777], [-9.698, 1.376, 5.827], [-3.856, 0.013, 5.778], [-5.806, 1.346, 5.766], [-7.742, 4.068, 7.66], [-3.878, 4.082, 7.669], [-5.807, 2.731, 7.664], [-0.012, 4.118, 7.874], [-1.945, 2.75, 7.768], [-9.687, 2.744, 7.778], [-3.88, 5.456, 9.569], [-7.702, 5.438, 9.555], [-5.801, 1.351, 9.562], [-9.628, 1.324, 9.68], [-1.992, 1.388, 9.703], [-0.024, 5.536, 9.844], [-7.66, 4.092, 11.499], [-3.929, 4.162, 11.552], [-5.733, 2.528, 11.615], [-2.637, 2.069, 11.913], [-9.115, 1.978, 11.9], [-0.228, 5.285, 12.27], [-0.123, 2.185, 12.68], [-9.737, 4.34, 12.634], [-4.581, 0.55, 12.894], [-7.336, 0.351, 13.106], [-2.126, 4.258, 13.155], [-7.265, 3.043, 13.65], [-4.528, 3.175, 13.949], [-2.336, 1.412, 14.31], [-9.529, 1.677, 14.31], [-11.547, 4.927, 14.643], [-5.837, 1.415, 14.732], [-8.953, 4.748, 15.004], [-0.113, 2.178, 15.226], [-2.842, 4.821, 15.432], [-6.608, 4.703, 15.775], [-7.534, 1.844, 16.235], [-4.352, 0.897, 16.454], [-10.106, 3.429, 16.684], [-1.474, 3.474, 16.728], [-4.261, 3.568, 16.701], [-1.461, 0.713, 16.823], [-10.198, 0.69, 16.777], [-7.302, 3.585, 17.728], [-8.758, 2.127, 18.755], [-5.794, 2.172, 18.636], [-2.97, 2.165, 18.713], [-0.011, 2.146, 18.671], [-8.758, 4.917, 18.744], [-5.783, 4.994, 18.616], [-2.98, 4.923, 18.736], [0.007, 4.849, 18.698], [-7.259, 0.747, 20.605], [-4.407, 0.791, 20.823], [-1.457, 0.825, 20.483], [-10.249, 0.769, 20.696], [-7.267, 3.469, 20.824], [-4.443, 3.553, 20.546], [-1.42, 3.544, 20.637], [-10.216, 3.511, 20.594], [-5.547, 4.246, 22.945], [-2.364, 5.192, 22.672], [0.304, 4.506, 22.827], [-8.581, 5.111, 22.68], [-6.466, 1.576, 23.028], [-3.094, 2.544, 22.575], [-0.347, 1.803, 22.771], [-9.093, 2.364, 22.697]]}, "structure_relaxed_in_r2scan": {"lattice_angstrom": [[0.0, 5.472, 0.0], [-11.608, 0.0, 0.0], [-2.015, -1.513, 37.843]], "species": ["P", "P", "P", "Al", "Al", "Pd", "Pd", "Pd", "Pd", "Pd", "Pd", "Pd", "Pd", "P", "Al", "Al", "Al", "Pd", "Pd", "Pd", "Pd", "Pd", "P", "Pd", "Pd", "Al", "Al", "Al", "P", "P", "P", "Al", "P", "Al", "P", "Al", "P", "Al", "P", "Al", "P", "Al", "P", "Al", "P", "Al", "P", "Al", "P", "Al", "P", "Al", "P", "Al", "P", "Al", "P", "Al", "P", "Al", "P", "Al", "P", "Al", "P", "Al", "P", "Al", "P", "Al", "P", "Al", "P", "P", "P", "Al", "P", "Al", "Al", "Al", "Al", "P", "P", "P", "Al", "P", "P", "Al", "Al", "Al", "P", "Pd", "Pd", "Pd", "Pd", "Pd", "Pd", "Pd", "Pd", "Pd", "Pd", "P", "Al", "Al", "P", "Pd", "Pd", "Pd", "Pd", "Pd", "Pd", "Pd", "Pd", "P", "Pd", "Pd", "Pd", "Pd", "Pd", "Pd", "Pd", "Pd", "Pd", "Pd", "Pd", "Pd", "Pd", "Pd", "Pd", "Pd", "Pd", "Pd", "Pd", "Pd", "Pd", "Pd", "Pd", "Pd"], "cartesian_positions_angstrom": [[-2.328, 2.194, -14.705], [-8.215, 2.287, -13.966], [-10.991, 4.972, -13.855], [-5.52, 5.046, -13.645], [-3.133, 3.969, -12.947], [-1.437, 5.724, -12.806], [-0.86, 2.931, -12.745], [-7.221, 3.614, -12.303], [-7.198, 0.855, -12.328], [-10.132, 1.053, -12.262], [-4.272, 1.495, -12.296], [-9.908, 3.748, -12.169], [-4.892, 4.312, -11.179], [-6.014, 2.258, -10.856], [-1.996, 1.638, -10.892], [-8.565, 5.072, -10.518], [-11.555, 5.113, -10.77], [-2.241, 4.089, -10.568], [-8.531, 2.224, -10.137], [-11.436, 2.716, -9.918], [-3.995, 2.087, -9.383], [-6.396, 0.536, -9.369], [-3.89, 5.24, -9.22], [-10.249, 0.397, -8.814], [-1.548, 0.545, -8.713], [-1.87, 2.836, -7.881], [-9.59, 2.804, -7.935], [-5.98, 2.563, -7.751], [-7.618, 4.27, -7.925], [-11.549, 4.187, -7.704], [-3.965, 3.945, -7.491], [0.044, 0.069, -5.764], [-1.909, 1.405, -5.864], [-7.753, -0.04, -5.837], [-9.621, 1.433, -5.893], [-3.858, 0.057, -5.718], [-5.837, 1.334, -5.754], [-9.673, 2.736, -3.869], [0.0, 4.104, -3.869], [-5.804, 2.736, -3.869], [-7.738, 4.104, -3.869], [-1.935, 2.736, -3.869], [-3.869, 4.104, -3.869], [-7.738, 0.0, -1.935], [-9.673, 1.368, -1.935], [-3.869, 0.0, -1.935], [-5.804, 1.368, -1.935], [0.0, 0.0, -1.935], [-1.935, 1.368, -1.935], [-5.804, 2.736, 0.0], [-7.738, 4.104, 0.0], [-1.935, 2.736, 0.0], [-3.869, 4.104, 0.0], [-9.673, 2.736, 0.0], [-11.608, 4.104, 0.0], [-3.869, 0.0, 1.935], [-5.804, 1.368, 1.935], [0.0, 0.0, 1.935], [-1.935, 1.368, 1.935], [-7.738, 0.0, 1.935], [-9.673, 1.368, 1.935], [-1.935, 2.736, 3.869], [-3.869, 4.104, 3.869], [-9.673, 2.736, 3.869], [-11.608, 4.104, 3.869], [-5.804, 2.736, 3.869], [-7.738, 4.104, 3.869], [-0.007, -0.028, 5.864], [-1.919, 1.379, 5.828], [-7.766, 0.019, 5.775], [-9.706, 1.38, 5.827], [-3.856, 0.016, 5.781], [-5.809, 1.345, 5.762], [-7.748, 4.068, 7.642], [-3.886, 4.085, 7.669], [-5.812, 2.73, 7.665], [-0.022, 4.129, 7.889], [-1.953, 2.751, 7.778], [-9.696, 2.75, 7.783], [-3.903, 5.455, 9.572], [-7.73, 5.443, 9.526], [-5.818, 1.349, 9.561], [-9.64, 1.333, 9.682], [-2.026, 1.392, 9.716], [-0.044, 5.576, 9.842], [-7.697, 4.099, 11.436], [-3.949, 4.14, 11.537], [-5.796, 2.509, 11.628], [-2.634, 2.09, 11.943], [-9.069, 1.995, 11.893], [-0.209, 5.231, 12.26], [-0.154, 2.111, 12.724], [-9.724, 4.329, 12.679], [-4.563, 0.562, 12.897], [-7.316, 0.38, 13.084], [-2.159, 4.325, 13.18], [-7.259, 3.09, 13.669], [-4.565, 3.209, 13.887], [-2.356, 1.506, 14.382], [-9.517, 1.699, 14.298], [-11.544, 4.932, 14.65], [-5.844, 1.398, 14.75], [-8.959, 4.774, 15.026], [-0.075, 2.13, 15.282], [-2.788, 4.856, 15.466], [-6.612, 4.764, 15.806], [-7.546, 1.925, 16.219], [-4.32, 0.896, 16.455], [-10.121, 3.432, 16.703], [-1.472, 3.458, 16.732], [-4.233, 3.564, 16.637], [-1.437, 0.693, 16.853], [-10.155, 0.69, 16.789], [-7.28, 3.582, 17.757], [-8.745, 2.131, 18.758], [-5.785, 2.139, 18.599], [-2.977, 2.143, 18.706], [0.006, 2.131, 18.689], [-8.748, 4.914, 18.75], [-5.758, 4.971, 18.609], [-2.972, 4.901, 18.738], [0.03, 4.836, 18.711], [-7.243, 0.766, 20.558], [-4.39, 0.75, 20.828], [-1.467, 0.795, 20.444], [-10.264, 0.762, 20.708], [-7.24, 3.479, 20.849], [-4.439, 3.507, 20.512], [-1.422, 3.525, 20.646], [-10.201, 3.507, 20.588], [-5.508, 4.205, 22.946], [-2.313, 5.206, 22.717], [0.347, 4.478, 22.846], [-8.557, 5.125, 22.661], [-6.471, 1.549, 23.019], [-3.107, 2.56, 22.595], [-0.351, 1.795, 22.75], [-9.101, 2.381, 22.707]]}}, {"contact_face": "(110)", "contact_strains_percent": [-1.0, -1.0], "area_angstrom2": 63.5, "formula": "Al38P38Pd53", "electron_barrier_eV": 0.84, "hole_barrier_eV": 1.41, "interface_energy_J_per_m2": -1.59, "rough_electron_barriers_at_the_semiconductors_upper_and_lower_faces_from_the_field_in_its_middle_eV": [1.06, 0.63], "depth_of_the_deepest_atom_whose_bonding_differs_from_the_bulks_angstrom": 5.8, "k_mesh": [4, 4, 1], "largest_force_eV_per_angstrom": 0.066, "relaxation_settled": true, "thickest_mixed_layer_angstrom": 7.2, "contact_atoms": 53, "contact_atoms_over_3.6_angstrom_from_the_semiconductors": 2, "structure_from_the_learned_potential": {"lattice_angstrom": [[3.869, 5.472, 0.0], [-7.738, 5.472, 0.0], [3.095, 0.338, 35.151]], "species": ["Al", "Pd", "Pd", "Pd", "Pd", "Pd", "P", "Al", "Al", "Pd", "Pd", "P", "Pd", "Pd", "Pd", "Al", "Pd", "Pd", "Pd", "P", "P", "Pd", "P", "Pd", "Al", "Al", "Pd", "P", "Al", "Al", "Pd", "Al", "P", "P", "P", "Al", "P", "Al", "P", "Al", "P", "Al", "P", "Al", "P", "Al", "P", "Al", "P", "Al", "P", "Al", "P", "Al", "P", "Al", "P", "Al", "P", "Al", "P", "Al", "P", "Al", "P", "Al", "P", "Al", "P", "Al", "P", "Al", "P", "Al", "P", "Al", "P", "P", "P", "P", "Al", "Al", "Al", "Pd", "Pd", "Pd", "Al", "P", "P", "Al", "Pd", "Pd", "Pd", "Al", "Pd", "Pd", "P", "Pd", "Pd", "Pd", "Al", "Pd", "Pd", "Pd", "P", "Al", "Pd", "Pd", "Pd", "Pd", "P", "Pd", "Pd", "Pd", "Pd", "Pd", "Pd", "Pd", "Pd", "Pd", "Pd", "Pd", "Pd", "Pd", "Pd", "Pd", "Pd", "Pd", "Pd"], "cartesian_positions_angstrom": [[-5.255, 8.189, -15.255], [1.364, 6.459, -14.841], [-3.909, 4.579, -14.781], [0.104, 2.014, -14.7], [-2.718, 8.774, -14.116], [-1.367, 5.767, -14.525], [-0.358, 7.895, -14.002], [0.451, 4.284, -13.757], [3.307, 5.344, -13.577], [-1.958, 3.23, -13.235], [-5.824, 5.878, -13.342], [-3.478, 6.575, -13.591], [-5.135, 8.476, -12.758], [0.338, 6.412, -12.235], [-4.507, 3.842, -12.003], [-3.032, 9.243, -11.485], [0.171, 3.412, -11.415], [-2.258, 5.564, -11.756], [2.554, 5.244, -10.97], [-1.814, 2.193, -11.171], [2.238, 2.887, -10.367], [-6.403, 6.174, -10.74], [-2.315, 7.354, -10.126], [0.038, 7.698, -9.736], [0.284, 5.296, -9.744], [-4.063, 5.529, -10.026], [-1.812, 3.972, -9.43], [-0.222, 0.344, -8.954], [-5.785, 8.224, -7.941], [-1.599, 2.068, -7.965], [-5.676, 5.732, -8.082], [-1.875, 8.218, -7.887], [-0.018, 4.044, -7.711], [-3.764, 4.17, -7.914], [-3.88, 9.592, -7.554], [-3.831, 5.459, -5.856], [-1.932, 6.883, -5.89], [-7.726, 5.536, -5.675], [-5.773, 6.869, -5.835], [-0.046, 5.446, -5.812], [-1.972, 1.34, -5.783], [-1.935, 8.208, -3.869], [-3.869, 4.104, -3.869], [1.935, 2.736, -3.869], [-3.869, 9.576, -3.869], [-1.935, 2.736, -3.869], [0.0, 4.104, -3.869], [-3.869, 5.472, -1.935], [-1.935, 6.84, -1.935], [-7.738, 5.472, -1.935], [-5.804, 6.84, -1.935], [0.0, 5.472, -1.935], [-1.935, 1.368, -1.935], [-1.935, 8.208, 0.0], [-3.869, 4.104, 0.0], [-5.804, 8.208, 0.0], [-3.869, 9.576, 0.0], [-1.935, 2.736, 0.0], [0.0, 4.104, 0.0], [-3.869, 5.472, 1.935], [-1.935, 6.84, 1.935], [-7.738, 5.472, 1.935], [-5.804, 6.84, 1.935], [0.0, 5.472, 1.935], [-1.935, 1.368, 1.935], [-1.935, 8.208, 3.869], [-3.869, 4.104, 3.869], [-5.804, 8.208, 3.869], [-3.869, 9.576, 3.869], [-1.935, 2.736, 3.869], [0.0, 4.104, 3.869], [-3.858, 5.45, 5.804], [-1.96, 6.841, 5.802], [-7.752, 5.457, 5.827], [-5.802, 6.778, 5.757], [-0.008, 5.527, 5.776], [-1.924, 1.391, 5.845], [-3.881, 4.154, 7.773], [0.057, 4.152, 7.695], [-3.891, 9.576, 7.781], [-5.803, 8.202, 7.612], [-1.984, 2.744, 7.81], [-1.91, 8.236, 7.716], [3.442, 5.994, 9.199], [-0.647, 3.153, 9.903], [-5.174, 4.977, 9.592], [0.978, 5.264, 9.672], [-6.016, 7.219, 9.78], [-1.836, 7.162, 9.886], [-3.746, 9.585, 10.592], [-3.358, 2.269, 10.017], [-3.875, 7.024, 11.112], [2.199, 6.178, 11.8], [-3.469, 4.576, 11.322], [1.674, 3.481, 11.398], [-1.664, 8.595, 11.717], [-1.648, 3.035, 11.942], [-6.481, 6.089, 11.792], [-1.094, 5.523, 11.417], [-3.936, 9.551, 13.107], [-2.474, 6.751, 13.348], [-3.382, 2.509, 13.381], [-0.034, 2.56, 13.489], [-4.42, 5.193, 13.509], [1.604, 4.126, 13.813], [-6.842, 5.945, 14.481], [-0.516, 5.235, 14.194], [-1.99, 8.646, 14.722], [-4.965, 7.603, 14.641], [2.196, 6.112, 14.688], [-3.59, 3.925, 15.349], [-4.012, 9.886, 16.127], [-0.099, 7.195, 16.064], [1.096, 3.746, 16.06], [-5.291, 5.381, 16.302], [-2.7, 6.103, 15.792], [-1.513, 3.053, 15.838], [-4.696, 7.662, 17.583], [-0.786, 5.047, 17.539], [-7.278, 6.881, 17.336], [-2.122, 8.433, 17.457], [-3.383, 3.973, 17.664], [1.803, 5.971, 17.506], [-5.266, 5.291, 19.102], [-1.407, 2.706, 18.867], [-4.002, 10.054, 18.886], [-2.777, 6.245, 18.995], [-0.196, 7.231, 19.062], [1.195, 3.688, 18.945]]}, "structure_relaxed_in_r2scan": {"lattice_angstrom": [[3.869, 5.472, 0.0], [-7.738, 5.472, 0.0], [3.102, 0.342, 35.146]], "species": ["Al", "Pd", "Pd", "Pd", "Pd", "Pd", "P", "Al", "Al", "Pd", "Pd", "P", "Pd", "Pd", "Pd", "Al", "Pd", "Pd", "Pd", "P", "P", "Pd", "P", "Pd", "Al", "Al", "Pd", "P", "Al", "Al", "Pd", "Al", "P", "P", "P", "Al", "P", "Al", "P", "Al", "P", "Al", "P", "Al", "P", "Al", "P", "Al", "P", "Al", "P", "Al", "P", "Al", "P", "Al", "P", "Al", "P", "Al", "P", "Al", "P", "Al", "P", "Al", "P", "Al", "P", "Al", "P", "Al", "P", "Al", "P", "Al", "P", "P", "P", "P", "Al", "Al", "Al", "Pd", "Pd", "Pd", "Al", "P", "P", "Al", "Pd", "Pd", "Pd", "Al", "Pd", "Pd", "P", "Pd", "Pd", "Pd", "Al", "Pd", "Pd", "Pd", "P", "Al", "Pd", "Pd", "Pd", "Pd", "P", "Pd", "Pd", "Pd", "Pd", "Pd", "Pd", "Pd", "Pd", "Pd", "Pd", "Pd", "Pd", "Pd", "Pd", "Pd", "Pd", "Pd", "Pd"], "cartesian_positions_angstrom": [[-5.27, 8.183, -15.251], [1.365, 6.447, -14.84], [-3.894, 4.561, -14.789], [0.084, 1.99, -14.742], [-2.723, 8.788, -14.112], [-1.357, 5.743, -14.54], [-0.362, 7.883, -14.008], [0.449, 4.244, -13.752], [3.307, 5.345, -13.575], [-1.975, 3.223, -13.198], [-5.821, 5.898, -13.346], [-3.476, 6.561, -13.63], [-5.141, 8.501, -12.764], [0.348, 6.384, -12.268], [-4.526, 3.862, -12.029], [-3.038, 9.231, -11.498], [0.164, 3.354, -11.412], [-2.236, 5.574, -11.747], [2.563, 5.249, -10.983], [-1.829, 2.168, -11.149], [2.269, 2.876, -10.356], [-6.4, 6.157, -10.753], [-2.374, 7.357, -10.106], [-0.033, 7.671, -9.799], [0.215, 5.271, -9.828], [-4.076, 5.502, -10.035], [-1.875, 3.925, -9.458], [-0.22, 0.35, -8.952], [-5.778, 8.247, -7.949], [-1.508, 2.107, -7.922], [-5.659, 5.776, -8.085], [-1.885, 8.23, -7.881], [-0.006, 4.074, -7.737], [-3.795, 4.17, -7.885], [-3.884, 9.602, -7.551], [-3.824, 5.461, -5.85], [-1.928, 6.89, -5.884], [-7.725, 5.533, -5.678], [-5.771, 6.865, -5.822], [-0.049, 5.448, -5.817], [-1.973, 1.333, -5.772], [-1.935, 8.208, -3.869], [-3.869, 4.104, -3.869], [1.935, 2.736, -3.869], [-3.869, 9.576, -3.869], [-1.935, 2.736, -3.869], [0.0, 4.104, -3.869], [-3.869, 5.472, -1.935], [-1.935, 6.84, -1.935], [-7.738, 5.472, -1.935], [-5.804, 6.84, -1.935], [0.0, 5.472, -1.935], [-1.935, 1.368, -1.935], [-1.935, 8.208, 0.0], [-3.869, 4.104, 0.0], [-5.804, 8.208, 0.0], [-3.869, 9.576, 0.0], [-1.935, 2.736, 0.0], [0.0, 4.104, 0.0], [-3.869, 5.472, 1.935], [-1.935, 6.84, 1.935], [-7.738, 5.472, 1.935], [-5.804, 6.84, 1.935], [0.0, 5.472, 1.935], [-1.935, 1.368, 1.935], [-1.935, 8.208, 3.869], [-3.869, 4.104, 3.869], [-5.804, 8.208, 3.869], [-3.869, 9.576, 3.869], [-1.935, 2.736, 3.869], [0.0, 4.104, 3.869], [-3.862, 5.433, 5.832], [-1.967, 6.83, 5.805], [-7.755, 5.462, 5.815], [-5.798, 6.781, 5.762], [-0.015, 5.514, 5.787], [-1.934, 1.389, 5.822], [-3.887, 4.082, 7.791], [0.069, 4.14, 7.702], [-3.905, 9.586, 7.74], [-5.796, 8.203, 7.614], [-1.95, 2.69, 7.814], [-1.952, 8.234, 7.712], [3.462, 5.987, 9.186], [-0.635, 3.175, 9.897], [-5.198, 5.003, 9.565], [0.997, 5.31, 9.657], [-6.011, 7.269, 9.796], [-1.826, 7.168, 9.873], [-3.756, 9.629, 10.638], [-3.36, 2.317, 9.97], [-3.883, 7.062, 11.135], [2.211, 6.246, 11.76], [-3.504, 4.592, 11.293], [1.67, 3.53, 11.426], [-1.661, 8.613, 11.72], [-1.631, 3.113, 11.94], [-6.477, 6.107, 11.82], [-1.139, 5.532, 11.413], [-3.925, 9.575, 13.128], [-2.448, 6.733, 13.34], [-3.368, 2.518, 13.386], [-0.062, 2.581, 13.53], [-4.407, 5.182, 13.513], [1.607, 4.103, 13.806], [-6.825, 5.965, 14.481], [-0.506, 5.228, 14.205], [-1.99, 8.635, 14.711], [-4.931, 7.614, 14.657], [2.181, 6.097, 14.643], [-3.557, 3.913, 15.358], [-4.005, 9.924, 16.121], [-0.106, 7.194, 16.07], [1.093, 3.733, 16.053], [-5.271, 5.363, 16.274], [-2.689, 6.106, 15.792], [-1.519, 2.99, 15.904], [-4.691, 7.659, 17.552], [-0.78, 5.039, 17.526], [-7.266, 6.863, 17.361], [-2.125, 8.453, 17.452], [-3.376, 3.978, 17.667], [1.808, 5.959, 17.496], [-5.263, 5.304, 19.085], [-1.404, 2.698, 18.862], [-3.997, 10.033, 18.883], [-2.769, 6.246, 18.972], [-0.202, 7.232, 19.05], [1.205, 3.673, 18.915]]}}, {"contact_face": "(100)", "contact_strains_percent": [-1.0, -6.7], "area_angstrom2": 84.7, "formula": "Al52P50Pd86", "electron_barrier_eV": 0.96, "hole_barrier_eV": 1.3, "interface_energy_J_per_m2": -1.67, "rough_electron_barriers_at_the_semiconductors_upper_and_lower_faces_from_the_field_in_its_middle_eV": [0.8, 1.12], "depth_of_the_deepest_atom_whose_bonding_differs_from_the_bulks_angstrom": 4.0, "k_mesh": [4, 2, 1], "largest_force_eV_per_angstrom": 0.064, "relaxation_settled": true, "thickest_mixed_layer_angstrom": 7.0, "contact_atoms": 86, "contact_atoms_over_3.6_angstrom_from_the_semiconductors": 16, "structure_from_the_learned_potential": {"lattice_angstrom": [[7.738, 0.0, 0.0], [0.0, 10.944, 0.0], [0.081, -0.795, 37.997]], "species": ["P", "P", "Al", "Pd", "Pd", "Pd", "Pd", "Pd", "Pd", "Pd", "Pd", "P", "Al", "Pd", "Pd", "Al", "Pd", "Pd", "Pd", "Pd", "Pd", "Al", "Pd", "P", "Pd", "P", "Pd", "Pd", "Al", "P", "Pd", "Pd", "Pd", "Pd", "P", "Al", "Pd", "Al", "P", "Pd", "Al", "Al", "Al", "Al", "Al", "P", "P", "P", "P", "Al", "P", "Al", "P", "Al", "P", "Al", "P", "Al", "P", "Al", "P", "Al", "P", "Al", "P", "Al", "P", "Al", "P", "Al", "P", "Al", "P", "Al", "P", "Al", "P", "Al", "P", "Al", "P", "Al", "P", "Al", "P", "Al", "P", "Al", "P", "Al", "P", "Al", "P", "Al", "P", "Al", "P", "Al", "P", "Al", "P", "Al", "P", "Al", "P", "P", "P", "P", "P", "Al", "Al", "Al", "Al", "Al", "Al", "Pd", "Al", "Pd", "P", "Pd", "P", "P", "P", "Al", "Pd", "Pd", "Pd", "Pd", "Pd", "Pd", "Pd", "Pd", "Pd", "Pd", "Pd", "Al", "Pd", "Al", "Al", "P", "P", "Pd", "Pd", "Pd", "Pd", "Pd", "Pd", "Pd", "Pd", "Pd", "Pd", "Al", "Pd", "Pd", "Pd", "Pd", "Pd", "Pd", "Pd", "Pd", "Pd", "Pd", "Pd", "Pd", "Pd", "Pd", "Pd", "Pd", "Pd", "Pd", "Pd", "Pd", "Pd", "Pd", "Pd", "Pd", "Pd", "Pd", "Pd", "Pd", "Pd", "Pd", "Pd", "Pd", "Pd", "Pd", "Pd", "Pd"], "cartesian_positions_angstrom": [[0.101, 10.929, -15.776], [4.014, 10.6, -15.65], [0.127, 7.138, -15.102], [0.197, 2.69, -14.911], [3.858, 3.092, -15.036], [5.639, 8.767, -15.002], [2.257, 8.827, -14.969], [5.482, 5.848, -14.969], [2.517, 5.761, -14.729], [2.162, 0.874, -14.627], [5.786, 0.936, -14.611], [5.937, 3.669, -14.462], [3.909, 7.549, -13.54], [0.003, 10.016, -13.647], [4.005, 10.209, -13.24], [2.046, 3.487, -13.565], [0.04, 5.042, -13.492], [6.349, 7.247, -12.804], [4.368, 4.765, -12.739], [1.388, 7.493, -12.73], [3.581, 1.948, -12.331], [0.875, 1.168, -12.465], [6.422, 2.691, -12.38], [2.244, 5.514, -12.018], [1.852, 9.874, -11.529], [7.126, 9.118, -11.594], [4.681, 8.59, -11.174], [5.858, 11.142, -11.246], [6.4, 5.116, -11.299], [4.337, 1.727, -10.102], [1.987, 1.402, -10.029], [0.958, 3.72, -11.166], [2.26, 7.433, -10.034], [7.063, 7.337, -10.058], [7.311, 1.864, -10.085], [3.596, 10.356, -9.808], [3.438, 4.812, -10.038], [0.293, 10.498, -9.717], [4.568, 6.923, -9.594], [5.989, 5.16, -8.82], [0.927, 5.506, -9.295], [5.79, 2.601, -8.128], [2.008, 2.648, -7.881], [5.649, 8.116, -7.714], [1.908, 8.18, -7.724], [3.805, 9.598, -7.602], [7.639, 9.471, -7.679], [3.912, 4.095, -7.748], [0.087, 4.079, -7.595], [-0.033, 0.022, -5.811], [5.798, 6.795, -5.768], [0.024, 5.492, -5.738], [5.822, 1.443, -5.944], [3.896, 0.081, -5.76], [1.944, 6.825, -5.786], [3.865, 5.448, -5.806], [1.926, 1.379, -5.838], [1.935, 2.736, -3.869], [0.0, 9.576, -3.869], [1.935, 8.208, -3.869], [0.0, 4.104, -3.869], [5.804, 2.736, -3.869], [3.869, 9.576, -3.869], [5.804, 8.208, -3.869], [3.869, 4.104, -3.869], [3.869, 5.472, -1.935], [1.935, 1.368, -1.935], [3.869, 10.944, -1.935], [1.935, 6.84, -1.935], [0.0, 5.472, -1.935], [5.804, 1.368, -1.935], [0.0, 10.944, -1.935], [5.804, 6.84, -1.935], [5.804, 8.208, 0.0], [3.869, 4.104, 0.0], [5.804, 2.736, 0.0], [3.869, 9.576, 0.0], [1.935, 8.208, 0.0], [0.0, 4.104, 0.0], [1.935, 2.736, 0.0], [0.0, 9.576, 0.0], [0.0, 0.0, 1.935], [5.804, 6.84, 1.935], [0.0, 5.472, 1.935], [5.804, 1.368, 1.935], [3.869, 0.0, 1.935], [1.935, 6.84, 1.935], [3.869, 5.472, 1.935], [1.935, 1.368, 1.935], [1.935, 2.736, 3.869], [0.0, 9.576, 3.869], [1.935, 8.208, 3.869], [0.0, 4.104, 3.869], [5.804, 2.736, 3.869], [3.869, 9.576, 3.869], [5.804, 8.208, 3.869], [3.869, 4.104, 3.869], [3.867, 5.47, 5.795], [1.937, 1.367, 5.791], [3.877, 0.034, 5.779], [1.934, 6.811, 5.803], [-0.016, 5.484, 5.798], [5.812, 1.384, 5.852], [-0.001, -0.008, 5.817], [5.773, 6.824, 5.779], [0.001, 4.153, 7.76], [3.852, 4.215, 7.836], [3.804, 9.611, 7.712], [-0.027, 9.512, 7.656], [5.772, 8.209, 7.685], [5.829, 2.804, 7.76], [1.942, 2.819, 7.646], [1.894, 8.159, 7.741], [3.898, 5.333, 10.058], [7.727, 5.147, 9.981], [-0.023, 10.745, 9.6], [3.453, 10.632, 9.88], [4.294, 2.591, 9.683], [5.97, 6.767, 9.643], [3.844, 7.904, 9.586], [1.684, 6.891, 9.883], [1.721, 1.466, 9.57], [5.659, 0.743, 10.147], [-1.023, 8.708, 10.922], [7.127, 2.547, 10.469], [1.964, 3.536, 10.728], [4.318, 4.087, 12.266], [1.63, 8.924, 11.065], [5.368, 6.663, 11.99], [4.313, 9.302, 12.016], [0.046, 4.622, 12.453], [2.424, 6.14, 12.021], [6.958, 0.118, 12.169], [4.422, 1.197, 12.178], [1.83, 0.685, 11.755], [2.14, 2.83, 13.025], [0.111, 7.462, 12.793], [6.272, 2.686, 12.916], [4.044, 6.048, 14.309], [5.922, 9.7, 13.631], [2.113, 9.744, 13.249], [2.232, 7.728, 14.514], [0.232, 9.755, 14.628], [5.854, 7.689, 14.636], [3.965, 9.831, 14.741], [0.222, 2.658, 14.654], [4.064, 2.685, 14.642], [6.004, 4.652, 14.574], [2.066, 4.721, 14.557], [2.125, 0.788, 14.531], [5.98, 0.817, 14.69], [0.163, 6.227, 14.981], [4.035, 4.497, 16.647], [0.194, 4.412, 16.738], [6.003, 6.179, 16.86], [4.034, 7.941, 16.725], [2.09, 6.225, 16.827], [0.174, 8.013, 16.735], [5.975, 9.836, 16.686], [4.036, 0.809, 16.727], [2.105, 9.849, 16.716], [0.191, 0.803, 16.706], [5.965, 2.667, 16.734], [2.14, 2.649, 16.685], [4.039, 6.194, 18.834], [0.191, 6.205, 18.889], [5.986, 8.059, 18.785], [4.048, 9.879, 18.728], [2.101, 8.052, 18.82], [0.168, 9.874, 18.735], [5.97, 0.807, 18.742], [4.05, 2.614, 18.849], [2.122, 0.804, 18.736], [0.18, 2.648, 18.835], [5.989, 4.37, 18.907], [2.107, 4.385, 18.883], [4.03, 8.014, 20.836], [0.194, 8.078, 21.077], [5.994, 9.868, 20.843], [4.053, 0.714, 20.844], [2.101, 9.894, 20.833], [0.158, 0.803, 20.686], [5.986, 2.606, 21.13], [4.014, 4.431, 20.918], [2.1, 2.572, 20.989], [0.197, 4.387, 21.32], [6.04, 6.265, 20.795], [2.072, 6.219, 20.911]]}, "structure_relaxed_in_r2scan": {"lattice_angstrom": [[7.738, 0.0, 0.0], [0.0, 10.944, 0.0], [0.081, -0.745, 38.07]], "species": ["P", "P", "Al", "Pd", "Pd", "Pd", "Pd", "Pd", "Pd", "Pd", "Pd", "P", "Al", "Pd", "Pd", "Al", "Pd", "Pd", "Pd", "Pd", "Pd", "Al", "Pd", "P", "Pd", "P", "Pd", "Pd", "Al", "P", "Pd", "Pd", "Pd", "Pd", "P", "Al", "Pd", "Al", "P", "Pd", "Al", "Al", "Al", "Al", "Al", "P", "P", "P", "P", "Al", "P", "Al", "P", "Al", "P", "Al", "P", "Al", "P", "Al", "P", "Al", "P", "Al", "P", "Al", "P", "Al", "P", "Al", "P", "Al", "P", "Al", "P", "Al", "P", "Al", "P", "Al", "P", "Al", "P", "Al", "P", "Al", "P", "Al", "P", "Al", "P", "Al", "P", "Al", "P", "Al", "P", "Al", "P", "Al", "P", "Al", "P", "Al", "P", "P", "P", "P", "P", "Al", "Al", "Al", "Al", "Al", "Al", "Pd", "Al", "Pd", "P", "Pd", "P", "P", "P", "Al", "Pd", "Pd", "Pd", "Pd", "Pd", "Pd", "Pd", "Pd", "Pd", "Pd", "Pd", "Al", "Pd", "Al", "Al", "P", "P", "Pd", "Pd", "Pd", "Pd", "Pd", "Pd", "Pd", "Pd", "Pd", "Pd", "Al", "Pd", "Pd", "Pd", "Pd", "Pd", "Pd", "Pd", "Pd", "Pd", "Pd", "Pd", "Pd", "Pd", "Pd", "Pd", "Pd", "Pd", "Pd", "Pd", "Pd", "Pd", "Pd", "Pd", "Pd", "Pd", "Pd", "Pd", "Pd", "Pd", "Pd", "Pd", "Pd", "Pd", "Pd", "Pd", "Pd"], "cartesian_positions_angstrom": [[0.1, 10.891, -15.823], [4.015, 10.567, -15.682], [0.14, 7.118, -15.107], [0.225, 2.721, -14.983], [3.838, 3.111, -15.075], [5.602, 8.726, -15.029], [2.292, 8.771, -15.014], [5.454, 5.84, -14.892], [2.523, 5.726, -14.7], [2.164, 0.878, -14.692], [5.768, 0.982, -14.667], [5.938, 3.61, -14.499], [3.929, 7.55, -13.512], [0.017, 9.977, -13.71], [3.976, 10.206, -13.287], [2.032, 3.481, -13.577], [-0.002, 5.038, -13.526], [6.411, 7.354, -12.806], [4.446, 4.58, -12.698], [1.452, 7.484, -12.751], [3.5, 1.887, -12.335], [0.952, 1.102, -12.509], [6.579, 2.621, -12.405], [2.362, 5.518, -12.04], [1.79, 9.842, -11.492], [7.01, 9.287, -11.586], [4.64, 8.629, -11.179], [5.662, 11.211, -11.14], [6.466, 5.221, -11.331], [4.148, 1.992, -10.053], [1.863, 1.44, -10.009], [1.0, 3.785, -11.171], [2.324, 7.315, -10.056], [7.15, 7.407, -10.102], [7.186, 1.908, -10.106], [3.548, 10.465, -9.839], [3.549, 4.659, -10.031], [0.188, 10.554, -9.694], [4.67, 6.898, -9.627], [6.047, 5.186, -8.868], [0.938, 5.505, -9.276], [5.826, 2.63, -8.085], [2.023, 2.639, -7.835], [5.627, 8.124, -7.733], [1.885, 8.137, -7.791], [3.784, 9.596, -7.655], [7.629, 9.455, -7.677], [3.925, 4.078, -7.714], [0.104, 4.07, -7.579], [-0.033, 0.003, -5.808], [5.79, 6.821, -5.771], [0.012, 5.5, -5.734], [5.823, 1.424, -5.928], [3.885, 0.053, -5.782], [1.94, 6.842, -5.797], [3.862, 5.464, -5.804], [1.923, 1.359, -5.817], [1.935, 2.736, -3.869], [0.0, 9.576, -3.869], [1.935, 8.208, -3.869], [0.0, 4.104, -3.869], [5.804, 2.736, -3.869], [3.869, 9.576, -3.869], [5.804, 8.208, -3.869], [3.869, 4.104, -3.869], [3.869, 5.472, -1.935], [1.935, 1.368, -1.935], [3.869, 10.944, -1.935], [1.935, 6.84, -1.935], [0.0, 5.472, -1.935], [5.804, 1.368, -1.935], [0.0, 10.944, -1.935], [5.804, 6.84, -1.935], [5.804, 8.208, 0.0], [3.869, 4.104, 0.0], [5.804, 2.736, 0.0], [3.869, 9.576, 0.0], [1.935, 8.208, 0.0], [0.0, 4.104, 0.0], [1.935, 2.736, 0.0], [0.0, 9.576, 0.0], [0.0, 0.0, 1.935], [5.804, 6.84, 1.935], [0.0, 5.472, 1.935], [5.804, 1.368, 1.935], [3.869, 0.0, 1.935], [1.935, 6.84, 1.935], [3.869, 5.472, 1.935], [1.935, 1.368, 1.935], [1.935, 2.736, 3.869], [0.0, 9.576, 3.869], [1.935, 8.208, 3.869], [0.0, 4.104, 3.869], [5.804, 2.736, 3.869], [3.869, 9.576, 3.869], [5.804, 8.208, 3.869], [3.869, 4.104, 3.869], [3.875, 5.472, 5.789], [1.934, 1.374, 5.796], [3.863, 0.015, 5.796], [1.929, 6.802, 5.796], [-0.031, 5.491, 5.786], [5.806, 1.372, 5.846], [0.0, -0.008, 5.808], [5.774, 6.84, 5.787], [-0.005, 4.171, 7.747], [3.862, 4.202, 7.818], [3.787, 9.57, 7.73], [-0.034, 9.505, 7.66], [5.763, 8.203, 7.708], [5.832, 2.806, 7.728], [1.935, 2.841, 7.64], [1.878, 8.129, 7.744], [3.95, 5.244, 10.047], [7.683, 5.111, 9.996], [-0.059, 10.795, 9.592], [3.426, 10.628, 9.839], [4.345, 2.527, 9.675], [5.95, 6.791, 9.654], [3.726, 7.761, 9.633], [1.488, 6.978, 9.937], [1.683, 1.505, 9.564], [5.635, 0.683, 10.264], [-0.945, 8.723, 10.916], [7.097, 2.542, 10.531], [1.985, 3.554, 10.712], [4.353, 4.086, 12.237], [1.636, 8.985, 11.158], [5.333, 6.72, 11.996], [4.346, 9.347, 11.939], [0.083, 4.586, 12.452], [2.444, 6.103, 11.931], [7.063, 0.114, 12.214], [4.495, 1.227, 12.241], [1.934, 0.719, 11.748], [2.156, 2.859, 13.036], [0.124, 7.378, 12.761], [6.294, 2.718, 12.981], [4.055, 6.002, 14.236], [5.936, 9.688, 13.624], [2.142, 9.773, 13.305], [2.255, 7.706, 14.5], [0.242, 9.707, 14.642], [5.833, 7.674, 14.632], [3.988, 9.814, 14.737], [0.245, 2.642, 14.682], [4.079, 2.702, 14.633], [6.039, 4.675, 14.588], [2.061, 4.736, 14.558], [2.138, 0.788, 14.549], [5.988, 0.793, 14.698], [0.175, 6.268, 15.024], [4.049, 4.501, 16.64], [0.198, 4.433, 16.759], [5.995, 6.201, 16.879], [4.036, 7.964, 16.766], [2.114, 6.229, 16.831], [0.189, 8.019, 16.787], [5.982, 9.835, 16.716], [4.048, 0.809, 16.743], [2.116, 9.853, 16.72], [0.198, 0.796, 16.733], [5.976, 2.67, 16.722], [2.154, 2.658, 16.689], [4.046, 6.198, 18.88], [0.192, 6.202, 18.946], [6.001, 8.063, 18.848], [4.047, 9.887, 18.775], [2.096, 8.046, 18.861], [0.178, 9.882, 18.785], [5.97, 0.815, 18.78], [4.053, 2.629, 18.859], [2.128, 0.818, 18.768], [0.179, 2.658, 18.846], [5.994, 4.374, 18.946], [2.11, 4.39, 18.913], [4.035, 8.031, 20.87], [0.187, 8.07, 21.12], [5.998, 9.898, 20.901], [4.041, 0.743, 20.891], [2.102, 9.897, 20.879], [0.18, 0.835, 20.723], [5.982, 2.617, 21.148], [4.022, 4.453, 20.988], [2.106, 2.61, 21.01], [0.195, 4.406, 21.4], [6.022, 6.248, 20.888], [2.081, 6.207, 20.987]]}}], "notes_on_the_results": {"notes": ["in all of its cells the two crystals have mixed, so the interface isn't abrupt: the barrier there is that of the mixed layer found, and not of the contact's own crystal and face, and the interface energy includes the heat of that reaction, as far as this thin cell and short search let it go", "the search could add or remove atoms at the chemical potentials given, as if from a reservoir, and the interface energy includes what that gained; had the two crystals been their only source, with pure elements left over, the same cells would give −1.57 J/m², or less if those elements reacted in turn"]}, "run_times": ["structure search with the learned potential PET-MAD, 5 runs (84 to 188 atoms): 556 to 1,116 s each on 16 vCPUs (AMD EPYC).", "r²SCAN relaxation in our DFT code, 3 runs (129 to 188 atoms): 89 to 309 s each on 16 vCPUs (AMD EPYC, Intel Xeon).", "r²SCAN single point in our DFT code (138 atoms): 361 s on 16 vCPUs (AMD EPYC).", "r²SCAN single point in our DFT code, 2 runs (129 to 188 atoms): 231 to 271 s each on 16 vCPUs (AMD EPYC, Intel Xeon)."]}